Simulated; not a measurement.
{"formula": "Y2InCl7", "space_group": "Pnma", "property": "electric field gradients and quadrupole couplings", "method": {"name": "r²SCAN+rVV10", "program": "dft", "known_error": "In our tests on 74 crystals, 83 quadrupole couplings of various elements lay typically 10% from the measured ones, and within 25% four times in five, though small ones can be far off."}, "notes": ["The gradients are for atoms at rest. Vzz is the tensor's principal value of largest size. A coupling is the size of eQVzz/h, for the isotope's tabulated quadrupole moment Q (Stone, IAEA, INDC(NDS)-0833, 2021). A site's number counts its element's sites in the structure's order.", "Spin–orbit coupling is left out, which can move the gradients at and beside In. In our tests it moved some heavy elements' by next to nothing, and Bi's in Bi₂Se₃ by over half.", "The remaining notes are on the crystal's structure and ground state.", "The gap of a halide in r²SCAN+rVV10 is typically 25 to 35% too narrow, by our tests."], "caution": "Some of these results are doubtful; see the notes after them.", "structure": {"cell": {"a": 12.439, "b": 6.867, "c": 12.61}, "sites": [["Y", "4c", 0.2336, 0.25, 0.0337], ["Y", "4c", 0.2488, 0.25, 0.3354], ["In", "4c", 0.039, 0.25, 0.6987], ["Cl", "4c", 0.4005, 0.25, 0.1812], ["Cl", "8d", 0.1113, 0.0098, 0.9139], ["Cl", "8d", 0.1268, 0.0084, 0.4539], ["Cl", "8d", 0.1696, 0.0026, 0.1871]], "relaxed_in": "r²SCAN+rVV10", "starting_structure": "a measured one from the Crystallography Open Database"}, "values": {"sites": {"Y1": {"Vzz_1e21_V_per_m2": 2.57, "asymmetry": 0.94}, "Y2": {"Vzz_1e21_V_per_m2": 2.48, "asymmetry": 0.41}, "In": {"Vzz_1e21_V_per_m2": 2.08, "asymmetry": 0.32, "isotope": "115In", "quadrupole_coupling_size_MHz": 38.9, "highest_NQR_line_MHz": 6.43}, "Cl1": {"Vzz_1e21_V_per_m2": -3.73, "asymmetry": 0.33, "Vzz_axis": "along b", "isotope": "35Cl", "quadrupole_coupling_size_MHz": 7.36, "highest_NQR_line_MHz": 3.75}, "Cl2": {"Vzz_1e21_V_per_m2": 3.47, "asymmetry": 0.79, "Vzz_axis": "at 40° to its shortest bond (to Y)", "isotope": "35Cl", "quadrupole_coupling_size_MHz": 6.85, "highest_NQR_line_MHz": 3.76}, "Cl3": {"Vzz_1e21_V_per_m2": 3.15, "asymmetry": 0.91, "Vzz_axis": "at 35° to its shortest bond (to Y)", "isotope": "35Cl", "quadrupole_coupling_size_MHz": 6.23, "highest_NQR_line_MHz": 3.52}, "Cl4": {"Vzz_1e21_V_per_m2": -4.25, "asymmetry": 0.31, "Vzz_axis": "at 86° to its shortest bond (to Y)", "isotope": "35Cl", "quadrupole_coupling_size_MHz": 8.4, "highest_NQR_line_MHz": 4.27}}}, "ground_state": {"method": "r²SCAN+rVV10", "program": "dft", "energy_above_hull_meV_per_atom": 0, "magnetic_order": "none"}, "notes_on_the_results": {"notes": ["By Löwdin's projections, Cl1's p orbital along the axis of Vzz holds 1.86 electrons, and the two across it 1.80 each on average; Cl2's p orbital along the axis of Vzz holds 1.77 electrons, and the two across it 1.84 each on average; Cl4's p orbital along the axis of Vzz holds 1.88 electrons, and the two across it 1.79 each on average. These counts move charge from anions to cations, so they compare only between sites with like neighbours, and to about 0.03 electron. In our tests an imbalance of under 0.2 electron followed the gradient poorly.", "Where the asymmetry is near 1, Vzz's sign and axis say little."]}, "run_times": {"this_property": ["r²SCAN+rVV10 single point with electric field gradients (40 atoms, 54 k-points): 29 s on 16 vCPUs (AMD EPYC).", "r²SCAN+rVV10 single point (40 atoms, 54 k-points): 49 s on 16 vCPUs (Intel Xeon).", "Together these used 21 vCPU-minutes."]}}